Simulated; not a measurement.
{"material": "amorphous Hf₀.₉Mg₀.₁O₁.₉ on SiGe₃", "family": "amorphous insulators on silicon, germanium and other cubic channels", "design": {"channel": "SiGe3", "host": "Hf", "guest": "Mg", "share": 0.1, "nitrogen": 0}, "what": "one periodic stack of amorphous Hf₀.₉Mg₀.₁O₁.₉ and SiGe₃(001), with two interfaces", "formula": "Hf37Mg4Ge64O94Si24", "method": "A stack is periodic, with two abrupt interfaces on SiGe₃(001), and has no native oxide, interlayer, hydrogen or fixed charge. The insulator has just enough extra anions to take the electrons of the faces' cut bonds. The channel is an unstrained, ordered cell of eight atoms, and not a random alloy. The insulator was melted and quenched between the faces by the learned potential PET-MAD, with every mass set to 25 u, under restraints that keep the channel whole, its back bonds free of anions, the anions apart and the film unpolarised. Then r²SCAN relaxed it for up to about eight steps at one k-point, with the channel's inner planes held, and lined up the two sides by the potentials at their atoms. The insulator's edges are medians over 6 cells of the glass alone, which PET-MAD quenched and r²SCAN relaxed. They are from PBE0 with 1/ε∞ of exact exchange, in one snapshot of PET-MAD's zero-point and 300 K vibrations. The channel's edges are HSE06's at r²SCAN's lattice, with the valence edge raised as spin–orbit coupling raises r²SCAN's. The code is our DFT code, but for the channel's lattice and spin–orbit shift and the glass's ε∞, which are VASP's.", "check_against_measurements": {"summary": "This method failed its check, against internal photoemission from one group on 12 channels and photoemission from seven groups on silicon. Between channels, a change in the insulator's conduction edge over the channel's valence edge was 0.68 eV off (root mean square), where 0.5 was allowed and predicting no change gives 0.70. A change of insulator was 0.69 eV off for electrons, against 0.64, and 0.87 for holes, against 0.92. Without silica, both were about twice as far off as predicting no change. Against internal photoemission, the conduction edges of insulators other than silica lay 0.5 eV too low on silicon, on average, and 0.5 eV too high on germanium. Barriers for holes were 0.7 eV too high on average, and Al₂O₃'s and HfO₂'s on silicon 0.9 to 2.3 eV too high. Nine of the alloy channels weren't compared, SiGe among them. The channel's gap, which the barrier for electrons subtracts, is unchecked, as are the density, the permittivity and the bonds.", "properties": {}}, "caveats": ["The potential feels no long-range field, and it sets where the ions near the interface end up, and so the interface's dipole. Melting eight pairs again in r²SCAN moved their mean barriers by up to 0.7 eV, and the standard errors leave that out.", "A stack has a gap if r²SCAN gives it over 0.3 eV at its one k-point. The others are averaged in, and the mean is unsound if they are the majority.", "By our own rule, a cell is partly crystallised if its cations' strongest Bragg peak is over half a perfect crystal's. Glassy ones have 0.15 to 0.4 of it, and some lie between.", "The hybrid's gaps of these glasses can miss those of real films by about 2 eV either way. Silica's is 9.9 eV against a measured 8.9 (Afanas'ev and Stesmans, 2000)."], "this_stack": {"electron_barrier_ev": 1.948, "hole_barrier_ev": 3.228, "r2scan_gap_at_one_k_point_ev": 1.231}, "mean_of_all_stacks": {"electron_barrier_ev": 2.287, "hole_barrier_ev": 2.888, "percent_with_a_gap": 90.0}, "partly_crystallised": false, "strongest_bragg_peak_of_the_cations": 0.233, "mean_atom_of_the_channel_faces": {"bonds_to_insulator_anions": 2.0, "bonds_to_insulator_cations": 0.0, "bonds_along_the_face": 0.0, "share_with_under_four_bonds": 0.0}, "largest_force_left_ev_angstrom": 0.138, "quench_ps": 13.8, "structure_from_learned_potential": {"lattice_angstrom": [[11.229, 0.0, 0.0], [0.0, 11.229, 0.0], [0.0, 0.0, 30.487]], "sites_fractional": [["Ge", 0.9855, 0.97, 0.4621], ["Ge", 0.2827, 0.2506, 0.4579], ["Ge", 0.0176, 0.5206, 0.4607], ["Ge", 0.2464, 0.717, 0.4621], ["Ge", 0.5373, 0.9946, 0.4594], ["Ge", 0.728, 0.2231, 0.4606], ["Ge", 0.4738, 0.4728, 0.4505], ["Ge", 0.7709, 0.7679, 0.4529], ["Ge", 0.3861, 0.106, 0.4138], ["Ge", 0.365, 0.6155, 0.4075], ["Ge", 0.8757, 0.1159, 0.4161], ["Ge", 0.8824, 0.6226, 0.4108], ["Si", 0.1284, 0.3702, 0.4182], ["Si", 0.1352, 0.8681, 0.4179], ["Si", 0.6308, 0.3692, 0.4131], ["Si", 0.6377, 0.876, 0.4068], ["Si", 0.2483, 0.9945, 0.3702], ["Si", 0.2401, 0.4895, 0.3671], ["Si", 0.755, 0.0031, 0.366], ["Si", 0.7503, 0.4981, 0.3692], ["Ge", 0.0009, 0.2496, 0.3717], ["Ge", 0.0069, 0.7544, 0.3686], ["Ge", 0.5018, 0.247, 0.3686], ["Ge", 0.5002, 0.7491, 0.3681], ["Ge", 0.1264, 0.1236, 0.3223], ["Ge", 0.3736, 0.3764, 0.3223], ["Ge", 0.1264, 0.6236, 0.3223], ["Ge", 0.3736, 0.8764, 0.3223], ["Ge", 0.6264, 0.1236, 0.3223], ["Ge", 0.8736, 0.3764, 0.3223], ["Ge", 0.6264, 0.6236, 0.3223], ["Ge", 0.8736, 0.8764, 0.3223], ["Ge", 0.0014, 0.9986, 0.2752], ["Ge", 0.2486, 0.2514, 0.2752], ["Ge", 0.0014, 0.4986, 0.2752], ["Ge", 0.2486, 0.7514, 0.2752], ["Ge", 0.5014, 0.9986, 0.2752], ["Ge", 0.7486, 0.2514, 0.2752], ["Ge", 0.5014, 0.4986, 0.2752], ["Ge", 0.7486, 0.7514, 0.2752], ["Ge", 0.3736, 0.1236, 0.2292], ["Ge", 0.3736, 0.6236, 0.2292], ["Ge", 0.8736, 0.1236, 0.2292], ["Ge", 0.8736, 0.6236, 0.2292], ["Si", 0.1264, 0.3764, 0.2292], ["Si", 0.1264, 0.8764, 0.2292], ["Si", 0.6264, 0.3764, 0.2292], ["Si", 0.6264, 0.8764, 0.2292], ["Si", 0.2486, 0.9986, 0.1842], ["Si", 0.2486, 0.4986, 0.1842], ["Si", 0.7486, 0.9986, 0.1842], ["Si", 0.7486, 0.4986, 0.1842], ["Ge", 0.0014, 0.2514, 0.1842], ["Ge", 0.0014, 0.7514, 0.1842], ["Ge", 0.5014, 0.2514, 0.1842], ["Ge", 0.5014, 0.7514, 0.1842], ["Ge", 0.1264, 0.1236, 0.1381], ["Ge", 0.3736, 0.3764, 0.1381], ["Ge", 0.1264, 0.6236, 0.1381], ["Ge", 0.3736, 0.8764, 0.1381], ["Ge", 0.6264, 0.1236, 0.1381], ["Ge", 0.8736, 0.3764, 0.1381], ["Ge", 0.6264, 0.6236, 0.1381], ["Ge", 0.8736, 0.8764, 0.1381], ["Ge", 0.9998, 0.0028, 0.0871], ["Ge", 0.2457, 0.2548, 0.0874], ["Ge", 0.0022, 0.4983, 0.0926], ["Ge", 0.2477, 0.7561, 0.0894], ["Ge", 0.4918, 0.0051, 0.0916], ["Ge", 0.7492, 0.255, 0.0886], ["Ge", 0.5009, 0.5002, 0.089], ["Ge", 0.7484, 0.7542, 0.0894], ["Ge", 0.3652, 0.1209, 0.0404], ["Ge", 0.3767, 0.6299, 0.0444], ["Ge", 0.8768, 0.1342, 0.0396], ["Ge", 0.881, 0.6223, 0.0468], ["Si", 0.1238, 0.3888, 0.0424], ["Si", 0.1306, 0.8841, 0.0403], ["Si", 0.6299, 0.386, 0.0413], ["Si", 0.6188, 0.8864, 0.0477], ["Si", 0.2683, 0.9774, 0.9897], ["Si", 0.2373, 0.5267, 0.0002], ["Si", 0.7225, 0.022, 0.0041], ["Si", 0.777, 0.4931, 0.9985], ["Ge", 0.9849, 0.2867, 0.9905], ["Ge", 0.0244, 0.7316, 0.9994], ["Ge", 0.5142, 0.2373, 0.9983], ["Ge", 0.4875, 0.7742, 0.9985], ["O", 0.2433, 0.019, 0.939], ["O", 0.3063, 0.4468, 0.9641], ["O", 0.1916, 0.8181, 0.6299], ["O", 0.9277, 0.2534, 0.7538], ["O", 0.771, 0.1045, 0.7219], ["O", 0.3463, 0.7435, 0.5043], ["O", 0.0809, 0.6515, 0.7346], ["Hf", 0.9019, 0.3287, 0.5545], ["Hf", 0.5999, 0.6476, 0.6252], ["O", 0.3687, 0.8517, 0.764], ["Hf", 0.9387, 0.5705, 0.7642], ["O", 0.5038, 0.1567, 0.8592], ["Hf", 0.5208, 0.7241, 0.5267], ["O", 0.2667, 0.2015, 0.8942], ["O", 0.329, 0.357, 0.5797], ["O", 0.6226, 0.1169, 0.4796], ["Hf", 0.2312, 0.5349, 0.7277], ["O", 0.2989, 0.4963, 0.6639], ["O", 0.2679, 0.6028, 0.7889], ["Mg", 0.0823, 0.2876, 0.7876], ["Hf", 0.0944, 0.1402, 0.9016], ["Hf", 0.5776, 0.0768, 0.7184], ["Hf", 0.8198, 0.1249, 0.6478], ["Hf", 0.9568, 0.5512, 0.6334], ["O", 0.1101, 0.1126, 0.7636], ["O", 0.6207, 0.4014, 0.7114], ["O", 0.0359, 0.374, 0.6302], ["O", 0.1309, 0.6194, 0.4816], ["O", 0.0786, 0.2979, 0.5474], ["O", 0.1986, 0.4652, 0.8823], ["O", 0.1391, 0.3766, 0.7297], ["O", 0.6012, 0.2119, 0.7656], ["O", 0.3189, 0.068, 0.8209], ["O", 0.3843, 0.3612, 0.4768], ["Hf", 0.7314, 0.825, 0.7872], ["Mg", 0.1698, 0.4111, 0.5919], ["Hf", 0.0031, 0.317, 0.6903], ["Hf", 0.6543, 0.4667, 0.8655], ["Hf", 0.5926, 0.9334, 0.6271], ["O", 0.8755, 0.9463, 0.7899], ["O", 0.5263, 0.9799, 0.9102], ["O", 0.4674, 0.9621, 0.6828], ["O", 0.6298, 0.5756, 0.5638], ["Hf", 0.14, 0.1332, 0.548], ["O", 0.4082, 0.6219, 0.5804], ["Hf", 0.6472, 0.5608, 0.7435], ["Hf", 0.4392, 0.1991, 0.8014], ["O", 0.642, 0.8572, 0.8387], ["Hf", 0.4598, 0.4146, 0.6809], ["O", 0.862, 0.3857, 0.9821], ["O", 0.5262, 0.7361, 0.9452], ["O", 0.1441, 0.8701, 0.7836], ["O", 0.6777, 0.3091, 0.8916], ["Hf", 0.7526, 0.2943, 0.7378], ["Mg", 0.1549, 0.6301, 0.9073], ["Hf", 0.4171, 0.2026, 0.5983], ["O", 0.5315, 0.6131, 0.6913], ["O", 0.4514, 0.0198, 0.5991], ["O", 0.6378, 0.1278, 0.9793], ["O", 0.8724, 0.8098, 0.8766], ["O", 0.895, 0.7116, 0.8016], ["O", 0.785, 0.6878, 0.73], ["O", 0.6354, 0.8003, 0.6703], ["O", 0.4041, 0.1111, 0.744], ["Hf", 0.0047, 0.8457, 0.8302], ["O", 0.5853, 0.4828, 0.8028], ["Hf", 0.3721, 0.0386, 0.8872], ["O", 0.7918, 0.2839, 0.5076], ["O", 0.04, 0.0287, 0.5124], ["O", 0.8346, 0.488, 0.8667], ["Hf", 0.9457, 0.0593, 0.7426], ["O", 0.2659, 0.1671, 0.5075], ["Hf", 0.6319, 0.1449, 0.9078], ["O", 0.426, 0.6679, 0.8449], ["O", 0.75, 0.5795, 0.9577], ["Hf", 0.4056, 0.5021, 0.8134], ["Hf", 0.4858, 0.4492, 0.5614], ["Hf", 0.335, 0.3634, 0.9073], ["O", 0.0253, 0.4636, 0.8069], ["O", 0.78, 0.6456, 0.6365], ["O", 0.5014, 0.543, 0.5012], ["O", 0.983, 0.1315, 0.6791], ["O", 0.0462, 0.2497, 0.8507], ["O", 0.1291, 0.5792, 0.6067], ["Hf", 0.2565, 0.0079, 0.761], ["Hf", 0.112, 0.8, 0.6953], ["O", 0.5367, 0.4703, 0.626], ["O", 0.2179, 0.9579, 0.6966], ["O", 0.14, 0.7419, 0.8566], ["O", 0.6346, 0.1029, 0.6538], ["O", 0.7709, 0.9289, 0.9687], ["O", 0.4673, 0.4467, 0.8762], ["Hf", 0.3129, 0.9478, 0.6395], ["O", 0.577, 0.7121, 0.7668], ["O", 0.5293, 0.8911, 0.5017], ["O", 0.4698, 0.2522, 0.9426], ["O", 0.6973, 0.6959, 0.4968], ["O", 0.4314, 0.2491, 0.6598], ["O", 0.1551, 0.6332, 0.9757], ["O", 0.9547, 0.7746, 0.9501], ["O", 0.0379, 0.2957, 0.9342], ["O", 0.9253, 0.488, 0.5056], ["Hf", 0.2858, 0.6565, 0.6278], ["O", 0.9986, 0.5673, 0.9103], ["O", 0.0331, 0.989, 0.8693], ["O", 0.817, 0.2955, 0.6761], ["O", 0.338, 0.3352, 0.8145], ["O", 0.6257, 0.9224, 0.7441], ["O", 0.7922, 0.4601, 0.7642], ["O", 0.9857, 0.7243, 0.6554], ["O", 0.6642, 0.6436, 0.8796], ["Hf", 0.2867, 0.7669, 0.8179], ["O", 0.3979, 0.4662, 0.7435], ["Hf", 0.0134, 0.4203, 0.8719], ["Hf", 0.8922, 0.9507, 0.921], ["Hf", 0.8246, 0.7937, 0.674], ["O", 0.957, 0.8972, 0.7083], ["O", 0.3673, 0.8744, 0.9864], ["O", 0.7878, 0.9409, 0.635], ["Hf", 0.5313, 0.7869, 0.8828], ["Mg", 0.7844, 0.5751, 0.5346], ["O", 0.9434, 0.494, 0.696], ["O", 0.277, 0.7008, 0.6977], ["O", 0.543, 0.2816, 0.5655], ["O", 0.8724, 0.1855, 0.5909], ["O", 0.8585, 0.48, 0.584], ["O", 0.8778, 0.863, 0.4794], ["O", 0.0004, 0.0646, 0.9501], ["O", 0.3616, 0.869, 0.8668], ["Hf", 0.4831, 0.7898, 0.7154], ["O", 0.7804, 0.0662, 0.894], ["Hf", 0.8415, 0.6477, 0.9064], ["O", 0.4206, 0.7911, 0.64], ["O", 0.2379, 0.092, 0.6013], ["O", 0.5967, 0.7977, 0.5823]]}, "structure_after_r2scan": {"lattice_angstrom": [[11.229, 0.0, 0.0], [0.0, 11.229, 0.0], [0.0, 0.0, 30.487]], "sites_fractional": [["Ge", 0.9817, 0.9695, 0.4619], ["Ge", 0.2824, 0.2546, 0.4595], ["Ge", 0.0166, 0.5224, 0.4627], ["Ge", 0.2441, 0.7178, 0.4634], ["Ge", 0.5377, 0.9978, 0.4595], ["Ge", 0.7258, 0.2242, 0.4606], ["Ge", 0.4734, 0.4747, 0.4522], ["Ge", 0.7698, 0.7687, 0.4538], ["Ge", 0.3833, 0.1077, 0.4155], ["Ge", 0.3653, 0.6171, 0.409], ["Ge", 0.8737, 0.1167, 0.4164], ["Ge", 0.8812, 0.622, 0.4121], ["Si", 0.1275, 0.3717, 0.4198], ["Si", 0.134, 0.869, 0.4191], ["Si", 0.6293, 0.371, 0.4142], ["Si", 0.637, 0.877, 0.408], ["Si", 0.2479, 0.9951, 0.3703], ["Si", 0.2411, 0.4906, 0.3676], ["Si", 0.7543, 0.0025, 0.3659], ["Si", 0.75, 0.4981, 0.369], ["Ge", 0.0013, 0.2503, 0.3715], ["Ge", 0.0063, 0.7543, 0.369], ["Ge", 0.501, 0.2472, 0.369], ["Ge", 0.5007, 0.7498, 0.3682], ["Ge", 0.1264, 0.1236, 0.3223], ["Ge", 0.3736, 0.3764, 0.3223], ["Ge", 0.1264, 0.6236, 0.3223], ["Ge", 0.3736, 0.8764, 0.3223], ["Ge", 0.6264, 0.1236, 0.3223], ["Ge", 0.8736, 0.3764, 0.3223], ["Ge", 0.6264, 0.6236, 0.3223], ["Ge", 0.8736, 0.8764, 0.3223], ["Ge", 0.0014, 0.9986, 0.2752], ["Ge", 0.2486, 0.2514, 0.2752], ["Ge", 0.0014, 0.4986, 0.2752], ["Ge", 0.2486, 0.7514, 0.2752], ["Ge", 0.5014, 0.9986, 0.2752], ["Ge", 0.7486, 0.2514, 0.2752], ["Ge", 0.5014, 0.4986, 0.2752], ["Ge", 0.7486, 0.7514, 0.2752], ["Ge", 0.3736, 0.1236, 0.2292], ["Ge", 0.3736, 0.6236, 0.2292], ["Ge", 0.8736, 0.1236, 0.2292], ["Ge", 0.8736, 0.6236, 0.2292], ["Si", 0.1264, 0.3764, 0.2292], ["Si", 0.1264, 0.8764, 0.2292], ["Si", 0.6264, 0.3764, 0.2292], ["Si", 0.6264, 0.8764, 0.2292], ["Si", 0.2486, 0.9986, 0.1842], ["Si", 0.2486, 0.4986, 0.1842], ["Si", 0.7486, 0.9986, 0.1842], ["Si", 0.7486, 0.4986, 0.1842], ["Ge", 0.0014, 0.2514, 0.1842], ["Ge", 0.0014, 0.7514, 0.1842], ["Ge", 0.5014, 0.2514, 0.1842], ["Ge", 0.5014, 0.7514, 0.1842], ["Ge", 0.1264, 0.1236, 0.1381], ["Ge", 0.3736, 0.3764, 0.1381], ["Ge", 0.1264, 0.6236, 0.1381], ["Ge", 0.3736, 0.8764, 0.1381], ["Ge", 0.6264, 0.1236, 0.1381], ["Ge", 0.8736, 0.3764, 0.1381], ["Ge", 0.6264, 0.6236, 0.1381], ["Ge", 0.8736, 0.8764, 0.1381], ["Ge", 0.9977, 0.0038, 0.0885], ["Ge", 0.2451, 0.2551, 0.0888], ["Ge", 0.9996, 0.4997, 0.0934], ["Ge", 0.2468, 0.7564, 0.0904], ["Ge", 0.4903, 0.0056, 0.0925], ["Ge", 0.7482, 0.2551, 0.0894], ["Ge", 0.4992, 0.5003, 0.0905], ["Ge", 0.7472, 0.7553, 0.0907], ["Ge", 0.3636, 0.1221, 0.0414], ["Ge", 0.3748, 0.6285, 0.0456], ["Ge", 0.8747, 0.1326, 0.0405], ["Ge", 0.8767, 0.6233, 0.0476], ["Si", 0.1215, 0.3874, 0.0443], ["Si", 0.1264, 0.8841, 0.0422], ["Si", 0.6261, 0.3852, 0.0426], ["Si", 0.6168, 0.8857, 0.0491], ["Si", 0.2654, 0.9764, 0.9936], ["Si", 0.2335, 0.5253, 0.0025], ["Si", 0.7195, 0.0214, 0.0059], ["Si", 0.7732, 0.4907, 0.0011], ["Ge", 0.9815, 0.2874, 0.9938], ["Ge", 0.0217, 0.7315, 0.0019], ["Ge", 0.5123, 0.237, 0.0002], ["Ge", 0.4842, 0.775, 0.0014], ["O", 0.239, 0.0199, 0.9434], ["O", 0.3012, 0.4477, 0.9655], ["O", 0.179, 0.8214, 0.635], ["O", 0.9146, 0.2577, 0.7577], ["O", 0.758, 0.109, 0.726], ["O", 0.342, 0.7462, 0.5067], ["O", 0.0735, 0.6518, 0.7367], ["Hf", 0.8905, 0.3328, 0.5563], ["Hf", 0.591, 0.6486, 0.6268], ["O", 0.3582, 0.8584, 0.7684], ["Hf", 0.9283, 0.5735, 0.7665], ["O", 0.4977, 0.1544, 0.8616], ["Hf", 0.5176, 0.7302, 0.5274], ["O", 0.2595, 0.2029, 0.8981], ["O", 0.3164, 0.3652, 0.582], ["O", 0.6197, 0.1205, 0.481], ["Hf", 0.2232, 0.5373, 0.7313], ["O", 0.2893, 0.5033, 0.6677], ["O", 0.2602, 0.6066, 0.7924], ["Mg", 0.0668, 0.2902, 0.7905], ["Hf", 0.087, 0.1439, 0.9045], ["Hf", 0.5652, 0.0773, 0.7227], ["Hf", 0.8038, 0.1301, 0.6512], ["Hf", 0.9457, 0.5563, 0.6364], ["O", 0.0957, 0.1147, 0.7677], ["O", 0.6071, 0.4026, 0.715], ["O", 0.0256, 0.3793, 0.6338], ["O", 0.1282, 0.6218, 0.4841], ["O", 0.0659, 0.2975, 0.5507], ["O", 0.1915, 0.4686, 0.8849], ["O", 0.1272, 0.3806, 0.7329], ["O", 0.5898, 0.213, 0.7704], ["O", 0.307, 0.0724, 0.8247], ["O", 0.3843, 0.3639, 0.4795], ["Hf", 0.7207, 0.8288, 0.7898], ["Mg", 0.1555, 0.4161, 0.5929], ["Hf", 0.9899, 0.3214, 0.6932], ["Hf", 0.6467, 0.4713, 0.8687], ["Hf", 0.5781, 0.9346, 0.6307], ["O", 0.864, 0.949, 0.7933], ["O", 0.5188, 0.9806, 0.9141], ["O", 0.4534, 0.963, 0.6872], ["O", 0.6232, 0.5797, 0.5659], ["Hf", 0.1323, 0.1354, 0.5482], ["O", 0.3996, 0.6225, 0.5849], ["Hf", 0.6349, 0.5647, 0.7452], ["Hf", 0.4288, 0.2016, 0.8052], ["O", 0.6315, 0.8606, 0.8411], ["Hf", 0.4497, 0.4187, 0.6824], ["O", 0.8557, 0.3813, 0.9851], ["O", 0.5194, 0.7354, 0.9479], ["O", 0.1338, 0.8711, 0.786], ["O", 0.6712, 0.3115, 0.8936], ["Hf", 0.7389, 0.2979, 0.7419], ["Mg", 0.1477, 0.6324, 0.9103], ["Hf", 0.401, 0.207, 0.5992], ["O", 0.5183, 0.6128, 0.6924], ["O", 0.4394, 0.0252, 0.6035], ["O", 0.6356, 0.1287, 0.9818], ["O", 0.8666, 0.8116, 0.8794], ["O", 0.8879, 0.7138, 0.8042], ["O", 0.7721, 0.6934, 0.7338], ["O", 0.6204, 0.8014, 0.6736], ["O", 0.3909, 0.1164, 0.7475], ["Hf", 0.9952, 0.849, 0.8327], ["O", 0.5791, 0.4889, 0.8061], ["Hf", 0.3652, 0.04, 0.8909], ["O", 0.785, 0.2882, 0.5083], ["O", 0.0341, 0.0323, 0.5121], ["O", 0.8285, 0.4922, 0.8696], ["Hf", 0.9314, 0.0638, 0.7459], ["O", 0.2621, 0.1754, 0.5106], ["Hf", 0.6267, 0.1474, 0.9099], ["O", 0.4163, 0.6717, 0.8488], ["O", 0.7451, 0.5756, 0.9599], ["Hf", 0.4001, 0.5083, 0.8166], ["Hf", 0.475, 0.453, 0.5631], ["Hf", 0.3289, 0.3655, 0.9083], ["O", 0.0156, 0.4684, 0.8097], ["O", 0.7699, 0.6496, 0.6399], ["O", 0.4972, 0.547, 0.5033], ["O", 0.9678, 0.1354, 0.6824], ["O", 0.0361, 0.2536, 0.8541], ["O", 0.1189, 0.5844, 0.6102], ["Hf", 0.2449, 0.0127, 0.7646], ["Hf", 0.1005, 0.8046, 0.6994], ["O", 0.5308, 0.4704, 0.6278], ["O", 0.2058, 0.9634, 0.7003], ["O", 0.1306, 0.7457, 0.86], ["O", 0.6204, 0.105, 0.6587], ["O", 0.7653, 0.9279, 0.9703], ["O", 0.4628, 0.4552, 0.8803], ["Hf", 0.2987, 0.954, 0.6429], ["O", 0.5575, 0.7115, 0.7683], ["O", 0.5266, 0.8959, 0.5028], ["O", 0.4663, 0.2518, 0.9446], ["O", 0.6926, 0.7006, 0.4983], ["O", 0.4149, 0.2553, 0.6606], ["O", 0.1504, 0.6332, 0.9791], ["O", 0.952, 0.7769, 0.953], ["O", 0.0342, 0.2979, 0.9376], ["O", 0.9225, 0.4914, 0.5076], ["Hf", 0.2762, 0.6607, 0.6308], ["O", 0.9917, 0.5675, 0.9149], ["O", 0.0258, 0.992, 0.8721], ["O", 0.8036, 0.2999, 0.6804], ["O", 0.3351, 0.3407, 0.8225], ["O", 0.6178, 0.9254, 0.748], ["O", 0.7811, 0.4652, 0.7667], ["O", 0.9734, 0.7273, 0.66], ["O", 0.6585, 0.6483, 0.8826], ["Hf", 0.2774, 0.7706, 0.8213], ["O", 0.3879, 0.4656, 0.7471], ["Hf", 0.0062, 0.4245, 0.8745], ["Hf", 0.8888, 0.952, 0.9238], ["Hf", 0.8116, 0.7979, 0.6773], ["O", 0.9455, 0.9002, 0.712], ["O", 0.3607, 0.8707, 0.9897], ["O", 0.774, 0.9448, 0.6391], ["Hf", 0.523, 0.7898, 0.8859], ["Mg", 0.7772, 0.5771, 0.5348], ["O", 0.9305, 0.4978, 0.6989], ["O", 0.2751, 0.7078, 0.7027], ["O", 0.529, 0.2852, 0.5677], ["O", 0.8517, 0.196, 0.5949], ["O", 0.8515, 0.4859, 0.5857], ["O", 0.8761, 0.8627, 0.4809], ["O", 0.9953, 0.0669, 0.9536], ["O", 0.3533, 0.8718, 0.8703], ["Hf", 0.4618, 0.7884, 0.7173], ["O", 0.7762, 0.0696, 0.8978], ["Hf", 0.8355, 0.6495, 0.9092], ["O", 0.4066, 0.7989, 0.6416], ["O", 0.2247, 0.0953, 0.6029], ["O", 0.5851, 0.8008, 0.5852]]}, "definitions": "The barrier for holes is the channel's valence edge less the insulator's, and that for electrons is the insulator's conduction edge less the channel's. By our own rule, the glass's valence edge passes over one filled level for every 20 anions, which in oxides usually puts it 0.2 to 0.7 eV under the highest, and with nitrogen can put it further. Its conduction edge passes over up to as many empty levels that are spread over fewer than ten atoms.", "run_times": ["r²SCAN and HSE06 on the channel's crystal in our DFT code (8 atoms): 227 s on 16 vCPUs (AMD EPYC).", "melt, quench and vibrations of the glass with PET-MAD, 6 runs (104 atoms): 1,799 to 2,653 s each on 4 vCPUs (AMD EPYC).", "r²SCAN relaxation of the glass in our DFT code, 6 runs (104 atoms): 200 to 712 s each on 16 vCPUs (AMD EPYC).", "levels of the glass in our DFT code, once with HSE06 and twice with dielectric-dependent PBE0, 6 runs (104 atoms): 451 to 629 s each on 16 vCPUs (AMD EPYC).", "melt and quench of the insulator on the channel with PET-MAD, 10 runs (223 atoms): 911 to 1,420 s each on 16 vCPUs (AMD EPYC, Intel Xeon).", "r²SCAN relaxation of the stack in our DFT code, 10 runs (223 atoms): 281 to 754 s each on 16 vCPUs (Intel Xeon)."]}